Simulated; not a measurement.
{"formula": "SnSi2O6", "space_group": "C2/c", "property": "surface energy and band edges", "of": {"face": "(1 1 -1)", "termination": "O, with Si at 0.37 Å beneath it as cut"}, "method": {"name": "r²SCAN on a slab, with HSE06 for the band edges that are marked so", "program": "dft", "known_error": "In our tests on ten faces, ionisation energies were on average 0.4 eV off in HSE06 and 0.8 in r²SCAN, and up to 1.1 and 1.7 too low (MgO), and seven faces' affinities 0.3 and 0.4 eV off on average, and up to 0.9 and 1.2; the surface energy is untested."}, "notes": ["The cut parts groups that share a corner in the crystal, and leaves the bridging O on only one of them. Such a face may bond again in a way that wasn't found, and lie much lower.", "The band edges are the crystal's own, and leave out the face's states in the gap.", "The cut breaks 4.1 Si–O (1.61 Å) and 4.1 Sn–O (2.14 Å) bonds per nm², for the two new faces together.", "The slab is bare and stoichiometric. A learned potential (PET-OMat) chose its cut and starting positions, from which r²SCAN relaxed it, with its middle held. A reconstruction may have been missed.", "The values leave out spin–orbit coupling.", "The remaining notes are on the crystal's structure and ground state.", "The gap in r²SCAN is typically 20 to 30% too narrow, by our tests."], "caution": "Some of these results are doubtful; see the notes after them.", "values": {"surface_energy_J_per_m2": 1.14, "ionisation_energy_eV": 8.84, "electron_affinity_eV": 4.72, "ionisation_energy_hse06_eV": 9.68, "electron_affinity_hse06_eV": 4.43, "gap_at_face_eV": 3.42, "filled_surface_states_above_valence_top_eV": 0.7, "tensile_surface_stress_averaged_over_directions_N_per_m": -0.9, "outer_atoms_move_out_from_slab_middle_A": {"O": -0.16}}, "structure": {"cell": {"a": 9.703, "b": 8.918, "c": 5.355, "beta": 109.58}, "sites": [["Sn", "4e", 0, 0.1085, 0.25], ["Si", "8f", 0.1982, 0.4163, 0.2387], ["O", "8f", 0.1195, 0.0689, 0.6461], ["O", "8f", 0.143, 0.4934, 0.462], ["O", "8f", 0.1474, 0.2452, 0.1973]], "relaxed_in": "r²SCAN", "starting_structure": "a calculated one from the Materials Project", "slab": {"atoms": 90, "thickness_A": 22.5, "surface_cell": {"a": 6.59, "b": 7.39, "gamma": 96.0}}}, "ground_state": {"method": "r²SCAN", "program": "dft", "energy_above_hull_meV_per_atom": 52, "magnetic_order": "none"}, "notes_on_the_results": {"notes": ["Relaxing forms new Si–O bonds of 1.71 Å in place of severed ones.", "It moves Si atoms by up to 1.2 Å, so the values are of a face that has rearranged, and may no longer end as it was cut."]}, "run_times": {"this_property": ["The learned potential PET-OMat, first guess at the structure, which DFT may not use (18 atoms): 9 s on 4 vCPUs (Intel Xeon).", "The learned potential PET-OMat, screening and relaxations of candidate slabs, 3 runs (at most 128 atoms): from 1.7 min (1 face) to 10 min (13 faces) on 16 vCPUs, summing to 15 min.", "r²SCAN single point, 9 runs (cell with vacuum): from 6 s (54 atoms, 4 k-points) to 82 s (90 atoms, 12 k-points) on 16 vCPUs, summing to 5.0 min.", "r²SCAN single point, 4 runs: from 13 s to 23 s (both of those: 18 atoms, 72 k-points) on 4 vCPUs (Intel Xeon), summing to 72 s.", "r²SCAN relaxation in a fixed cell, 6 runs (cell with vacuum): from 12 s (54 atoms, 9 k-points, 6 steps) to 30 s (54 atoms, 6 k-points, 6 steps) on 16 vCPUs, summing to 2.2 min.", "r²SCAN single point with band energies, 3 runs (cell with vacuum): from 55 s (54 atoms, 16 k-points, bands at 29 k-points) to 2.2 min (90 atoms, 12 k-points, bands at 22 k-points) on 16 vCPUs (Intel Xeon), summing to 4.6 min.", "r²SCAN single point with band energies, 2 runs (18 atoms, bands at 1 k-point): 8 s (30 k-points) and 10 s (36 k-points) on 4 vCPUs (Intel Xeon).", "HSE06 single point with band energies (18 atoms, 30 k-points, bands at 1 k-point): 20 s on 16 vCPUs (Intel Xeon).", "HSE06 single point, 3 runs (cell with vacuum): from 39 s (36 atoms, 6 k-points) to 2.0 min (54 atoms, 6 k-points) on 16 vCPUs (Intel Xeon), summing to 3.9 min.", "Together these used 8.3 vCPU-hours.", "These runs were for 3 cuts of its faces together."]}}